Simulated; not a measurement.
{"formula": "CaLa2Pt", "space_group": "Cmcm", "property": "plasma frequency and Fermi velocity", "method": {"name": "r²SCAN", "program": "The DFT code and BoltzTraP2 26.3.1", "known_error": "In our tests on 28 metals, its plasma frequencies missed the measured ones by 13% in the median and were mostly too high, most of all in the magnets Fe and FeSn, at 1.7 and 2.6 times the measured."}, "notes": ["BoltzTraP2 interpolated the bands from 396 irreducible k-points. The sums over the Fermi surface are at 300 K, without spin–orbit coupling. The plasma frequency is Drude's, unscreened. All electrons are taken to have one mean free path λ, which isn't calculated. Correlations that make electrons heavier are left out."], "caution": "The crystal's structure or ground state is in some doubt; see the notes after the results.", "values": {"plasma_frequency_eV": 2.45, "rms_fermi_velocity_1e5_m_per_s": 2.9, "resistivity_times_mean_free_path_1e-16_ohm_m2": 25.5, "lowest_plasma_frequency_eV": 2.18, "highest_plasma_frequency_eV": 2.59, "resistivity_times_mean_free_path_along_best_axis_1e-16_ohm_m2": 22.3, "resistivity_times_mean_free_path_along_worst_axis_1e-16_ohm_m2": 32.1}, "structure": {"cell": {"a": 4.156, "b": 12.939, "c": 9.364}, "sites": [["Ca", "4c", 0, 0.071, 0.25], ["La", "8f", 0, 0.3577, 0.0596], ["Pt", "4c", 0, 0.7633, 0.25]], "relaxed_in": "r²SCAN", "starting_structure": "a calculated one from the Alexandria database"}, "ground_state": {"method": "r²SCAN", "program": "dft", "energy_above_hull_meV_per_atom": 81, "magnetic_order": "none"}, "notes_on_the_results": {"notes": ["The plasma frequency is 2.59 eV along b, 2.56 along c and 2.18 along a, with a root mean square of 2.45. On their own k-mesh, these sums have 0.86 states per eV and atom at the Fermi level.", "The resistivity times λ is 22.3 × 10⁻¹⁶ Ω m² along b, 24.0 along c and 32.1 along a, with a harmonic mean of 25.5.", "The remaining notes are on the crystal's structure and ground state.", "Started from a learned potential's guess instead, DFT relaxes the crystal into another form, with space group Cmcm and 32.41 Å³ per atom, which is 7 meV per atom lower, and which the energy above the hull doesn't count."]}, "run_times": {"this_property": ["r²SCAN single point with band energies, 5 runs (8 atoms, 240 k-points): from 13 s (bands at 66 k-points) to 25 s (bands at 320 k-points) on 16 vCPUs (AMD EPYC), summing to 89 s.", "BoltzTraP2, band interpolation and Boltzmann transport, 3 runs (8 atoms, 8 bands): from 3 s (168 irreducible k-points) to 4 s (396 irreducible k-points) on 4 vCPUs (AMD EPYC), summing to 11 s.", "Together these used 24 vCPU-minutes."]}}